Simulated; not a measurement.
{"material": "amorphous Tb₀.₉B₀.₁O₁.₅ on 4H-SiC", "family": "amorphous insulators on GaN and silicon carbide", "design": {"channel": "4H-SiC", "host": "Tb", "guest": "B", "share": 0.1, "nitrogen": 0}, "what": "one periodic stack of partly crystallised Tb₀.₉B₀.₁O₁.₅ and 4H-SiC(0001), with two interfaces", "formula": "Tb34B4C120H24O69Si120", "method": "Quenched from the melt with the learned potential PET-MAD, and partly relaxed in r²SCAN (our DFT code) with the channel's inner planes held. The barriers use this stack's line-up, HSE06 edges for the channel, and dielectric-dependent PBE0 edges for the vibrating glass. The channel is two mirrored halves, whose backs are capped with hydrogen and face each other across a gap.", "check_against_measurements": {"summary": "Barriers for holes were compared with 18 photoemission values from three groups, mostly of simple oxides on GaN. A change of insulator within one group's values was 0.63 eV off, against 1.03 eV for predicting no change, but among the metal oxides alone it was hardly better than predicting no change. Barriers for electrons failed the same check (1.6 eV off, no better than no change), and oxynitrides, the interface's own dipole and the other properties are unchecked.", "properties": {"barrier for holes": {"bar": "missed, with an error in a change of 0.63 eV, where 0.5 was allowed and predicting no change gives 1.03", "least_change_taken_as_resolved": "0.65 eV"}}, "failed": {"barrier for electrons": "an error in a change of 1.63 eV, against a bar of 0.50 and 1.60 for predicting no change"}}, "known_limit": "Against 12 measured cases on GaN and SiC, ten of this method's conduction edges were within about 0.8 eV, as often high as low. MgO's was about 3 eV too low, and that of an oxide of Al and Ti 1.5 eV too high. So a change in the barrier for electrons between insulators was no better than predicting none. Where our DFT code holds a lanthanide's 4f shell in the core, it uses pslibrary's PAW files with an added f projector. That projector was set by agreement with VASP, so a repeat in VASP isn't wholly independent.", "caveats": ["The learned potential treated Tb as Y. DFT has Tb with its 4f shell in the core, so the edges leave out any 4f levels.", "By our own rule, a cell is partly crystallised if its cations' strongest Bragg peak is over half a perfect crystal's. Glassy ones have 0.15 to 0.4 of it, and some lie between.", "The hybrid's gaps of these glasses can miss those of real films by about 2 eV either way. Silica's is 9.9 eV against a measured 8.9 (Afanas'ev and Stesmans, 2000), and MgO's barriers on GaN are 2.3 eV for holes and 0.1 for electrons, against a measured 1.2 and 2.8 (Supardan and colleagues, 2019)."], "quench_ps": 13.8, "partly_crystallised": true, "strongest_bragg_peak_of_the_cations": 0.522, "barriers_ev": {"electrons": -0.026, "holes": 2.632}, "r2scan_gap_at_one_k_point_ev": 1.516, "largest_force_left_ev_angstrom": 0.114, "structure_from_learned_potential": {"lattice_angstrom": [[9.228, 5.328, 0.0], [-9.228, 5.328, 0.0], [0.0, 0.0, 45.424]], "sites_fractional": [["Si", 0.0007, 0.5009, 0.6049], ["Si", 0.1683, 0.8347, 0.6009], ["Si", 0.9994, 0.0027, 0.6046], ["Si", 0.1688, 0.3339, 0.6032], ["Si", 0.3366, 0.6668, 0.6026], ["Si", 0.3295, 0.1595, 0.6018], ["Si", 0.5, 0.4985, 0.6025], ["Si", 0.665, 0.8326, 0.6037], ["Si", 0.4997, 0.0, 0.6024], ["Si", 0.6659, 0.333, 0.6042], ["Si", 0.8351, 0.6696, 0.6052], ["Si", 0.833, 0.1676, 0.603], ["C", 0.1669, 0.6661, 0.5901], ["C", 0.3333, 0.9985, 0.5878], ["C", 0.166, 0.1661, 0.5895], ["C", 0.3337, 0.4997, 0.5888], ["C", 0.501, 0.8334, 0.5889], ["C", 0.4972, 0.3287, 0.5898], ["C", 0.6687, 0.6676, 0.5899], ["C", 0.8328, 0.9998, 0.5899], ["C", 0.6669, 0.1676, 0.5893], ["C", 0.8346, 0.502, 0.5907], ["C", 0.0002, 0.8355, 0.5901], ["C", 0.0013, 0.3353, 0.5901], ["Si", 0.1662, 0.6661, 0.548], ["Si", 0.3335, 0.9999, 0.547], ["Si", 0.1663, 0.1665, 0.5479], ["Si", 0.3334, 0.5, 0.5477], ["Si", 0.5005, 0.8333, 0.5477], ["Si", 0.4994, 0.3322, 0.548], ["Si", 0.6674, 0.6671, 0.5483], ["Si", 0.8331, 0.9997, 0.5482], ["Si", 0.6669, 0.167, 0.548], ["Si", 0.8337, 0.5005, 0.5487], ["Si", 0.9993, 0.8336, 0.5482], ["Si", 0.0, 0.334, 0.5482], ["C", 0.1667, 0.5, 0.5341], ["C", 0.3333, 0.8333, 0.5341], ["C", 0.1667, 1.0, 0.5341], ["C", 0.3333, 0.3333, 0.5341], ["C", 0.5, 0.6667, 0.5341], ["C", 0.5, 0.1667, 0.5341], ["C", 0.6667, 0.5, 0.5341], ["C", 0.8333, 0.8333, 0.5341], ["C", 0.6667, 1.0, 0.5341], ["C", 0.8333, 0.3333, 0.5341], ["C", 0.0, 0.6667, 0.5341], ["C", 0.0, 0.1667, 0.5341], ["Si", 0.1667, 0.5, 0.4924], ["Si", 0.3333, 0.8333, 0.4924], ["Si", 0.1667, 1.0, 0.4924], ["Si", 0.3333, 0.3333, 0.4924], ["Si", 0.5, 0.6667, 0.4924], ["Si", 0.5, 0.1667, 0.4924], ["Si", 0.6667, 0.5, 0.4924], ["Si", 0.8333, 0.8333, 0.4924], ["Si", 0.6667, 1.0, 0.4924], ["Si", 0.8333, 0.3333, 0.4924], ["Si", 0.0, 0.6667, 0.4924], ["Si", 0.0, 0.1667, 0.4924], ["C", 0.1667, 0.6667, 0.4786], ["C", 0.3333, 0.0, 0.4786], ["C", 0.1667, 0.1667, 0.4786], ["C", 0.3333, 0.5, 0.4786], ["C", 0.5, 0.8333, 0.4786], ["C", 0.5, 0.3333, 0.4786], ["C", 0.6667, 0.6667, 0.4786], ["C", 0.8333, 0.0, 0.4786], ["C", 0.6667, 0.1667, 0.4786], ["C", 0.8333, 0.5, 0.4786], ["C", 0.0, 0.8333, 0.4786], ["C", 0.0, 0.3333, 0.4786], ["Si", 0.1667, 0.6667, 0.437], ["Si", 0.3333, 0.0, 0.437], ["Si", 0.1667, 0.1667, 0.437], ["Si", 0.3333, 0.5, 0.437], ["Si", 0.5, 0.8333, 0.437], ["Si", 0.5, 0.3333, 0.437], ["Si", 0.6667, 0.6667, 0.437], ["Si", 0.8333, 0.0, 0.437], ["Si", 0.6667, 0.1667, 0.437], ["Si", 0.8333, 0.5, 0.437], ["Si", 0.0, 0.8333, 0.437], ["Si", 0.0, 0.3333, 0.437], ["C", 1.0, 0.5, 0.4233], ["C", 0.1667, 0.8333, 0.4233], ["C", 0.0, 0.0, 0.4233], ["C", 0.1667, 0.3333, 0.4233], ["C", 0.3333, 0.6667, 0.4233], ["C", 0.3333, 0.1667, 0.4233], ["C", 0.5, 0.5, 0.4233], ["C", 0.6667, 0.8333, 0.4233], ["C", 0.5, 1.0, 0.4233], ["C", 0.6667, 0.3333, 0.4233], ["C", 0.8333, 0.6667, 0.4233], ["C", 0.8333, 0.1667, 0.4233], ["Si", 1.0, 0.5, 0.3816], ["Si", 0.1667, 0.8333, 0.3816], ["Si", 0.0, 0.0, 0.3816], ["Si", 0.1667, 0.3333, 0.3816], ["Si", 0.3333, 0.6667, 0.3816], ["Si", 0.3333, 0.1667, 0.3816], ["Si", 0.5, 0.5, 0.3816], ["Si", 0.6667, 0.8333, 0.3816], ["Si", 0.5, 1.0, 0.3816], ["Si", 0.6667, 0.3333, 0.3816], ["Si", 0.8333, 0.6667, 0.3816], ["Si", 0.8333, 0.1667, 0.3816], ["C", 0.1667, 0.6667, 0.3677], ["C", 0.3333, 0.0, 0.3677], ["C", 0.1667, 0.1667, 0.3677], ["C", 0.3333, 0.5, 0.3677], ["C", 0.5, 0.8333, 0.3677], ["C", 0.5, 0.3333, 0.3677], ["C", 0.6667, 0.6667, 0.3677], ["C", 0.8333, 0.0, 0.3677], ["C", 0.6667, 0.1667, 0.3677], ["C", 0.8333, 0.5, 0.3677], ["C", 0.0, 0.8333, 0.3677], ["C", 0.0, 0.3333, 0.3677], ["H", 0.1667, 0.6667, 0.3441], ["H", 0.3333, 0.0, 0.3441], ["H", 0.1667, 0.1667, 0.3441], ["H", 0.3333, 0.5, 0.3441], ["H", 0.5, 0.8333, 0.3441], ["H", 0.5, 0.3333, 0.3441], ["H", 0.6667, 0.6667, 0.3441], ["H", 0.8333, 0.0, 0.3441], ["H", 0.6667, 0.1667, 0.3441], ["H", 0.8333, 0.5, 0.3441], ["H", 0.0, 0.8333, 0.3441], ["H", 0.0, 0.3333, 0.3441], ["Si", 0.0023, 0.5036, 0.9998], ["Si", 0.1651, 0.8286, 0.9998], ["Si", 0.9988, 0.0043, 0.9998], ["Si", 0.1689, 0.3376, 0.9979], ["Si", 0.3423, 0.6722, 0.9993], ["Si", 0.3334, 0.1675, 0.9987], ["Si", 0.5023, 0.5028, 0.9986], ["Si", 0.6697, 0.845, 0.0004], ["Si", 0.4944, 0.9986, 0.9994], ["Si", 0.6683, 0.3354, 0.9974], ["Si", 0.8292, 0.6741, 0.999], ["Si", 0.8338, 0.1713, 0.0], ["C", 0.1705, 0.6664, 0.0137], ["C", 0.3297, 0.0004, 0.0135], ["C", 0.1681, 0.1709, 0.0127], ["C", 0.3351, 0.501, 0.0128], ["C", 0.5011, 0.8379, 0.0146], ["C", 0.5018, 0.3349, 0.012], ["C", 0.6641, 0.6714, 0.0135], ["C", 0.8364, 0.0069, 0.0146], ["C", 0.6649, 0.1687, 0.0128], ["C", 0.8332, 0.5043, 0.0122], ["C", 0.9994, 0.8359, 0.0131], ["C", 0.0025, 0.3369, 0.0131], ["Si", 0.1676, 0.6665, 0.0553], ["Si", 0.3326, 0.0002, 0.0551], ["Si", 0.1671, 0.1677, 0.0548], ["Si", 0.3336, 0.5, 0.0548], ["Si", 0.4999, 0.834, 0.0555], ["Si", 0.5005, 0.3335, 0.0546], ["Si", 0.666, 0.6673, 0.0551], ["Si", 0.8339, 0.0012, 0.0556], ["Si", 0.6661, 0.1672, 0.0548], ["Si", 0.8329, 0.5006, 0.0546], ["Si", 0.9997, 0.8337, 0.055], ["Si", 0.0009, 0.334, 0.0551], ["C", 0.1667, 0.5, 0.0692], ["C", 0.3333, 0.8333, 0.0692], ["C", 0.1667, 1.0, 0.0692], ["C", 0.3333, 0.3333, 0.0692], ["C", 0.5, 0.6667, 0.0692], ["C", 0.5, 0.1667, 0.0692], ["C", 0.6667, 0.5, 0.0692], ["C", 0.8333, 0.8333, 0.0692], ["C", 0.6667, 1.0, 0.0692], ["C", 0.8333, 0.3333, 0.0692], ["C", 0.0, 0.6667, 0.0692], ["C", 0.0, 0.1667, 0.0692], ["Si", 0.1667, 0.5, 0.1109], ["Si", 0.3333, 0.8333, 0.1109], ["Si", 0.1667, 1.0, 0.1109], ["Si", 0.3333, 0.3333, 0.1109], ["Si", 0.5, 0.6667, 0.1109], ["Si", 0.5, 0.1667, 0.1109], ["Si", 0.6667, 0.5, 0.1109], ["Si", 0.8333, 0.8333, 0.1109], ["Si", 0.6667, 1.0, 0.1109], ["Si", 0.8333, 0.3333, 0.1109], ["Si", 0.0, 0.6667, 0.1109], ["Si", 0.0, 0.1667, 0.1109], ["C", 0.1667, 0.6667, 0.1247], ["C", 0.3333, 0.0, 0.1247], ["C", 0.1667, 0.1667, 0.1247], ["C", 0.3333, 0.5, 0.1247], ["C", 0.5, 0.8333, 0.1247], ["C", 0.5, 0.3333, 0.1247], ["C", 0.6667, 0.6667, 0.1247], ["C", 0.8333, 0.0, 0.1247], ["C", 0.6667, 0.1667, 0.1247], ["C", 0.8333, 0.5, 0.1247], ["C", 0.0, 0.8333, 0.1247], ["C", 0.0, 0.3333, 0.1247], ["Si", 0.1667, 0.6667, 0.1663], ["Si", 0.3333, 0.0, 0.1663], ["Si", 0.1667, 0.1667, 0.1663], ["Si", 0.3333, 0.5, 0.1663], ["Si", 0.5, 0.8333, 0.1663], ["Si", 0.5, 0.3333, 0.1663], ["Si", 0.6667, 0.6667, 0.1663], ["Si", 0.8333, 0.0, 0.1663], ["Si", 0.6667, 0.1667, 0.1663], ["Si", 0.8333, 0.5, 0.1663], ["Si", 0.0, 0.8333, 0.1663], ["Si", 0.0, 0.3333, 0.1663], ["C", 1.0, 0.5, 0.18], ["C", 0.1667, 0.8333, 0.18], ["C", 0.0, 0.0, 0.18], ["C", 0.1667, 0.3333, 0.18], ["C", 0.3333, 0.6667, 0.18], ["C", 0.3333, 0.1667, 0.18], ["C", 0.5, 0.5, 0.18], ["C", 0.6667, 0.8333, 0.18], ["C", 0.5, 1.0, 0.18], ["C", 0.6667, 0.3333, 0.18], ["C", 0.8333, 0.6667, 0.18], ["C", 0.8333, 0.1667, 0.18], ["Si", 1.0, 0.5, 0.2217], ["Si", 0.1667, 0.8333, 0.2217], ["Si", 0.0, 0.0, 0.2217], ["Si", 0.1667, 0.3333, 0.2217], ["Si", 0.3333, 0.6667, 0.2217], ["Si", 0.3333, 0.1667, 0.2217], ["Si", 0.5, 0.5, 0.2217], ["Si", 0.6667, 0.8333, 0.2217], ["Si", 0.5, 1.0, 0.2217], ["Si", 0.6667, 0.3333, 0.2217], ["Si", 0.8333, 0.6667, 0.2217], ["Si", 0.8333, 0.1667, 0.2217], ["C", 0.1667, 0.6667, 0.2356], ["C", 0.3333, 0.0, 0.2356], ["C", 0.1667, 0.1667, 0.2356], ["C", 0.3333, 0.5, 0.2356], ["C", 0.5, 0.8333, 0.2356], ["C", 0.5, 0.3333, 0.2356], ["C", 0.6667, 0.6667, 0.2356], ["C", 0.8333, 0.0, 0.2356], ["C", 0.6667, 0.1667, 0.2356], ["C", 0.8333, 0.5, 0.2356], ["C", 0.0, 0.8333, 0.2356], ["C", 0.0, 0.3333, 0.2356], ["H", 0.1667, 0.6667, 0.2592], ["H", 0.3333, 0.0, 0.2592], ["H", 0.1667, 0.1667, 0.2592], ["H", 0.3333, 0.5, 0.2592], ["H", 0.5, 0.8333, 0.2592], ["H", 0.5, 0.3333, 0.2592], ["H", 0.6667, 0.6667, 0.2592], ["H", 0.8333, 0.0, 0.2592], ["H", 0.6667, 0.1667, 0.2592], ["H", 0.8333, 0.5, 0.2592], ["H", 0.0, 0.8333, 0.2592], ["H", 0.0, 0.3333, 0.2592], ["O", 0.0045, 0.5067, 0.9634], ["Tb", 0.4056, 0.4148, 0.7358], ["O", 0.6786, 0.8694, 0.9653], ["O", 0.1389, 0.6655, 0.8973], ["O", 0.5919, 0.3102, 0.7348], ["O", 0.3468, 0.0255, 0.8388], ["O", 0.3635, 0.6755, 0.9635], ["Tb", 0.5937, 0.0751, 0.7346], ["B", 0.11, 0.7774, 0.8993], ["O", 0.6695, 0.3354, 0.6397], ["Tb", 0.8168, 0.2609, 0.7962], ["Tb", 0.3279, 0.1013, 0.7982], ["Tb", 0.245, 0.7055, 0.7421], ["O", 0.9989, 0.0121, 0.9635], ["O", 0.6638, 0.0731, 0.6899], ["O", 0.2746, 0.7194, 0.6924], ["O", 0.3693, 0.4384, 0.6896], ["O", 0.1864, 0.977, 0.6811], ["O", 0.3003, 0.118, 0.6387], ["O", 0.8433, 0.6803, 0.6416], ["O", 0.0234, 0.2632, 0.7868], ["Tb", 0.2133, 0.4983, 0.7993], ["O", 0.9736, 0.9647, 0.8545], ["Tb", 0.4829, 0.8521, 0.6692], ["O", 0.3277, 0.1656, 0.962], ["O", 0.2175, 0.9126, 0.8912], ["O", 0.0088, 0.5059, 0.6419], ["Tb", 0.8529, 0.5405, 0.9372], ["Tb", 0.8595, 0.4855, 0.737], ["O", 0.0131, 0.4581, 0.7019], ["Tb", 0.8311, 0.0089, 0.6704], ["O", 0.1127, 0.9468, 0.7795], ["Tb", 0.647, 0.5888, 0.672], ["O", 0.8347, 0.18, 0.9641], ["O", 0.7926, 0.2906, 0.8435], ["O", 0.7937, 0.4998, 0.782], ["O", 0.9826, 0.7629, 0.9093], ["Tb", 0.1482, 0.9711, 0.9393], ["Tb", 0.166, 0.9695, 0.7321], ["Tb", 0.5313, 0.831, 0.8012], ["Tb", 0.4561, 0.5639, 0.8642], ["O", 0.174, 0.8508, 0.6381], ["O", 0.4835, 0.9935, 0.6375], ["O", 0.3005, 0.7628, 0.795], ["O", 0.6386, 0.5317, 0.8422], ["O", 0.6535, 0.703, 0.8897], ["O", 0.7594, 0.0408, 0.9071], ["O", 0.0429, 0.7292, 0.7267], ["Tb", 0.6443, 0.574, 0.796], ["O", 0.4759, 0.336, 0.7774], ["O", 0.2061, 0.1795, 0.821], ["Tb", 0.0045, 0.7068, 0.7954], ["O", 0.6772, 0.3372, 0.9602], ["O", 0.0143, 0.3614, 0.9064], ["O", 0.2153, 0.1968, 0.7276], ["Tb", 0.6427, 0.1286, 0.9358], ["Tb", 0.1862, 0.5429, 0.9338], ["B", 0.5595, 0.2852, 0.7642], ["Tb", 0.5765, 0.7022, 0.9354], ["O", 0.413, 0.3324, 0.8804], ["O", 0.66, 0.8347, 0.6402], ["O", 0.1761, 0.3356, 0.639], ["O", 0.4802, 0.9923, 0.9639], ["Tb", 0.988, 0.4643, 0.8684], ["O", 0.8337, 0.1706, 0.639], ["O", 0.2629, 0.4965, 0.7472], ["Tb", 0.2069, 0.2086, 0.6755], ["O", 0.6068, 0.6386, 0.741], ["O", 0.1574, 0.8108, 0.9643], ["O", 0.5046, 0.4954, 0.6376], ["O", 0.3408, 0.6668, 0.6385], ["O", 0.8045, 0.4921, 0.8894], ["Tb", 0.2044, 0.5034, 0.6719], ["O", 0.4994, 0.8341, 0.8492], ["O", 0.5742, 0.1799, 0.7797], ["O", 0.8129, 0.6788, 0.963], ["Tb", 0.0246, 0.679, 0.6773], ["O", 0.2059, 0.5405, 0.8458], ["Tb", 0.2125, 0.1053, 0.8662], ["Tb", 0.616, 0.3352, 0.8664], ["O", 0.0066, 0.1911, 0.6927], ["O", 0.0545, 0.5426, 0.7699], ["Tb", 0.2758, 0.7966, 0.8515], ["O", 0.0016, 0.0145, 0.6407], ["Tb", 0.801, 0.3108, 0.6712], ["Tb", 0.3504, 0.3371, 0.9292], ["O", 0.3549, 0.9579, 0.7397], ["O", 0.3686, 0.5422, 0.9099], ["Tb", 0.043, 0.3014, 0.7369], ["O", 0.7958, 0.5188, 0.6911], ["O", 0.1547, 0.1469, 0.9107], ["O", 0.8185, 0.2536, 0.7447], ["O", 0.7461, 0.0341, 0.8106], ["B", 0.2245, 0.982, 0.6524], ["Tb", 0.9715, 0.0275, 0.8095], ["Tb", 0.9663, 0.1582, 0.9299], ["O", 0.4549, 0.6016, 0.8062], ["B", 0.6125, 0.7602, 0.729], ["O", 0.569, 0.846, 0.7446], ["Tb", 0.8416, 0.7262, 0.8652], ["Tb", 0.6852, 0.0487, 0.8646], ["O", 0.578, 0.1419, 0.8899], ["O", 0.1716, 0.3433, 0.9606], ["O", 0.6532, 0.7912, 0.6989], ["O", 0.0267, 0.6826, 0.8415], ["O", 0.5045, 0.5015, 0.9619], ["O", 0.8374, 0.7787, 0.8047]]}, "structure_after_r2scan": {"lattice_angstrom": [[9.228, 5.328, 0.0], [-9.228, 5.328, 0.0], [0.0, 0.0, 45.424]], "sites_fractional": [["Si", 0.0, 0.4996, 0.605], ["Si", 0.1677, 0.8338, 0.6011], ["Si", 0.9995, 0.0018, 0.6048], ["Si", 0.1678, 0.3324, 0.6034], ["Si", 0.3351, 0.6656, 0.6027], ["Si", 0.3294, 0.1586, 0.602], ["Si", 0.4979, 0.4961, 0.603], ["Si", 0.6636, 0.8298, 0.604], ["Si", 0.4993, 0.9996, 0.6028], ["Si", 0.6649, 0.3325, 0.6043], ["Si", 0.8356, 0.6686, 0.6051], ["Si", 0.8323, 0.1666, 0.6032], ["C", 0.166, 0.6653, 0.5903], ["C", 0.3331, 0.9976, 0.5881], ["C", 0.1659, 0.1653, 0.5898], ["C", 0.3327, 0.4987, 0.5892], ["C", 0.5003, 0.8326, 0.5893], ["C", 0.4966, 0.328, 0.59], ["C", 0.6675, 0.6653, 0.5903], ["C", 0.8319, 0.9983, 0.5905], ["C", 0.6665, 0.1671, 0.5896], ["C", 0.8341, 0.5009, 0.5909], ["C", 0.0002, 0.8348, 0.5903], ["C", 0.0006, 0.3339, 0.5904], ["Si", 0.1661, 0.6659, 0.548], ["Si", 0.3335, 0.9998, 0.5471], ["Si", 0.1663, 0.1664, 0.5479], ["Si", 0.3333, 0.4997, 0.5478], ["Si", 0.5004, 0.8331, 0.5478], ["Si", 0.4991, 0.3319, 0.548], ["Si", 0.6671, 0.6666, 0.5483], ["Si", 0.8329, 0.9993, 0.5483], ["Si", 0.6666, 0.1668, 0.5481], ["Si", 0.8336, 0.5001, 0.5486], ["Si", 0.9994, 0.8336, 0.5481], ["Si", 1.0, 0.3338, 0.5483], ["C", 0.1667, 0.5, 0.5341], ["C", 0.3333, 0.8333, 0.5341], ["C", 0.1667, 1.0, 0.5341], ["C", 0.3333, 0.3333, 0.5341], ["C", 0.5, 0.6667, 0.5341], ["C", 0.5, 0.1667, 0.5341], ["C", 0.6667, 0.5, 0.5341], ["C", 0.8333, 0.8333, 0.5341], ["C", 0.6667, 1.0, 0.5341], ["C", 0.8333, 0.3333, 0.5341], ["C", 0.0, 0.6667, 0.5341], ["C", 0.0, 0.1667, 0.5341], ["Si", 0.1667, 0.5, 0.4924], ["Si", 0.3333, 0.8333, 0.4924], ["Si", 0.1667, 1.0, 0.4924], ["Si", 0.3333, 0.3333, 0.4924], ["Si", 0.5, 0.6667, 0.4924], ["Si", 0.5, 0.1667, 0.4924], ["Si", 0.6667, 0.5, 0.4924], ["Si", 0.8333, 0.8333, 0.4924], ["Si", 0.6667, 1.0, 0.4924], ["Si", 0.8333, 0.3333, 0.4924], ["Si", 0.0, 0.6667, 0.4924], ["Si", 0.0, 0.1667, 0.4924], ["C", 0.1667, 0.6667, 0.4786], ["C", 0.3333, 0.0, 0.4786], ["C", 0.1667, 0.1667, 0.4786], ["C", 0.3333, 0.5, 0.4786], ["C", 0.5, 0.8333, 0.4786], ["C", 0.5, 0.3333, 0.4786], ["C", 0.6667, 0.6667, 0.4786], ["C", 0.8333, 0.0, 0.4786], ["C", 0.6667, 0.1667, 0.4786], ["C", 0.8333, 0.5, 0.4786], ["C", 0.0, 0.8333, 0.4786], ["C", 0.0, 0.3333, 0.4786], ["Si", 0.1667, 0.6667, 0.437], ["Si", 0.3333, 0.0, 0.437], ["Si", 0.1667, 0.1667, 0.437], ["Si", 0.3333, 0.5, 0.437], ["Si", 0.5, 0.8333, 0.437], ["Si", 0.5, 0.3333, 0.437], ["Si", 0.6667, 0.6667, 0.437], ["Si", 0.8333, 0.0, 0.437], ["Si", 0.6667, 0.1667, 0.437], ["Si", 0.8333, 0.5, 0.437], ["Si", 0.0, 0.8333, 0.437], ["Si", 0.0, 0.3333, 0.437], ["C", 1.0, 0.5, 0.4233], ["C", 0.1667, 0.8333, 0.4233], ["C", 0.0, 0.0, 0.4233], ["C", 0.1667, 0.3333, 0.4233], ["C", 0.3333, 0.6667, 0.4233], ["C", 0.3333, 0.1667, 0.4233], ["C", 0.5, 0.5, 0.4233], ["C", 0.6667, 0.8333, 0.4233], ["C", 0.5, 1.0, 0.4233], ["C", 0.6667, 0.3333, 0.4233], ["C", 0.8333, 0.6667, 0.4233], ["C", 0.8333, 0.1667, 0.4233], ["Si", 1.0, 0.5, 0.3816], ["Si", 0.1667, 0.8333, 0.3816], ["Si", 0.0, 0.0, 0.3816], ["Si", 0.1667, 0.3333, 0.3816], ["Si", 0.3333, 0.6667, 0.3816], ["Si", 0.3333, 0.1667, 0.3816], ["Si", 0.5, 0.5, 0.3816], ["Si", 0.6667, 0.8333, 0.3816], ["Si", 0.5, 1.0, 0.3816], ["Si", 0.6667, 0.3333, 0.3816], ["Si", 0.8333, 0.6667, 0.3816], ["Si", 0.8333, 0.1667, 0.3816], ["C", 0.1667, 0.6667, 0.3677], ["C", 0.3333, 0.0, 0.3677], ["C", 0.1667, 0.1667, 0.3677], ["C", 0.3333, 0.5, 0.3677], ["C", 0.5, 0.8333, 0.3677], ["C", 0.5, 0.3333, 0.3677], ["C", 0.6667, 0.6667, 0.3677], ["C", 0.8333, 0.0, 0.3677], ["C", 0.6667, 0.1667, 0.3677], ["C", 0.8333, 0.5, 0.3677], ["C", 0.0, 0.8333, 0.3677], ["C", 0.0, 0.3333, 0.3677], ["H", 0.1667, 0.6667, 0.3441], ["H", 0.3333, 0.0, 0.3441], ["H", 0.1667, 0.1667, 0.3441], ["H", 0.3333, 0.5, 0.3441], ["H", 0.5, 0.8333, 0.3441], ["H", 0.5, 0.3333, 0.3441], ["H", 0.6667, 0.6667, 0.3441], ["H", 0.8333, 0.0, 0.3441], ["H", 0.6667, 0.1667, 0.3441], ["H", 0.8333, 0.5, 0.3441], ["H", 0.0, 0.8333, 0.3441], ["H", 0.0, 0.3333, 0.3441], ["Si", 0.0021, 0.5016, 0.0006], ["Si", 0.1637, 0.8256, 0.0006], ["Si", 0.9992, 0.0018, 0.0005], ["Si", 0.1686, 0.3356, 0.9987], ["Si", 0.3425, 0.6707, 0.0002], ["Si", 0.3333, 0.166, 0.9996], ["Si", 0.5015, 0.5008, 0.9997], ["Si", 0.6691, 0.8437, 0.0011], ["Si", 0.4934, 0.9967, 1.0], ["Si", 0.6681, 0.3339, 0.998], ["Si", 0.8282, 0.6721, 0.9994], ["Si", 0.8341, 0.1692, 0.0007], ["C", 0.1704, 0.6647, 0.0142], ["C", 0.3288, 0.9984, 0.0138], ["C", 0.168, 0.1693, 0.0132], ["C", 0.3347, 0.4995, 0.0134], ["C", 0.5009, 0.8369, 0.015], ["C", 0.5018, 0.3334, 0.0126], ["C", 0.6639, 0.6702, 0.0138], ["C", 0.8368, 0.005, 0.0148], ["C", 0.6648, 0.1669, 0.013], ["C", 0.8331, 0.5031, 0.0124], ["C", 0.9986, 0.8336, 0.0135], ["C", 0.0021, 0.3351, 0.0136], ["Si", 0.1677, 0.6662, 0.0555], ["Si", 0.3323, 0.9995, 0.0553], ["Si", 0.1669, 0.1673, 0.055], ["Si", 0.3333, 0.4995, 0.0551], ["Si", 0.4999, 0.8338, 0.0557], ["Si", 0.5005, 0.3331, 0.0548], ["Si", 0.6658, 0.6671, 0.0553], ["Si", 0.834, 0.0009, 0.0558], ["Si", 0.666, 0.1666, 0.0549], ["Si", 0.8329, 0.5004, 0.0548], ["Si", 0.9995, 0.8333, 0.0552], ["Si", 0.0009, 0.3336, 0.0552], ["C", 0.1667, 0.5, 0.0692], ["C", 0.3333, 0.8333, 0.0692], ["C", 0.1667, 1.0, 0.0692], ["C", 0.3333, 0.3333, 0.0692], ["C", 0.5, 0.6667, 0.0692], ["C", 0.5, 0.1667, 0.0692], ["C", 0.6667, 0.5, 0.0692], ["C", 0.8333, 0.8333, 0.0692], ["C", 0.6667, 1.0, 0.0692], ["C", 0.8333, 0.3333, 0.0692], ["C", 0.0, 0.6667, 0.0692], ["C", 0.0, 0.1667, 0.0692], ["Si", 0.1667, 0.5, 0.1109], ["Si", 0.3333, 0.8333, 0.1109], ["Si", 0.1667, 1.0, 0.1109], ["Si", 0.3333, 0.3333, 0.1109], ["Si", 0.5, 0.6667, 0.1109], ["Si", 0.5, 0.1667, 0.1109], ["Si", 0.6667, 0.5, 0.1109], ["Si", 0.8333, 0.8333, 0.1109], ["Si", 0.6667, 1.0, 0.1109], ["Si", 0.8333, 0.3333, 0.1109], ["Si", 0.0, 0.6667, 0.1109], ["Si", 0.0, 0.1667, 0.1109], ["C", 0.1667, 0.6667, 0.1247], ["C", 0.3333, 0.0, 0.1247], ["C", 0.1667, 0.1667, 0.1247], ["C", 0.3333, 0.5, 0.1247], ["C", 0.5, 0.8333, 0.1247], ["C", 0.5, 0.3333, 0.1247], ["C", 0.6667, 0.6667, 0.1247], ["C", 0.8333, 0.0, 0.1247], ["C", 0.6667, 0.1667, 0.1247], ["C", 0.8333, 0.5, 0.1247], ["C", 0.0, 0.8333, 0.1247], ["C", 0.0, 0.3333, 0.1247], ["Si", 0.1667, 0.6667, 0.1663], ["Si", 0.3333, 0.0, 0.1663], ["Si", 0.1667, 0.1667, 0.1663], ["Si", 0.3333, 0.5, 0.1663], ["Si", 0.5, 0.8333, 0.1663], ["Si", 0.5, 0.3333, 0.1663], ["Si", 0.6667, 0.6667, 0.1663], ["Si", 0.8333, 0.0, 0.1663], ["Si", 0.6667, 0.1667, 0.1663], ["Si", 0.8333, 0.5, 0.1663], ["Si", 0.0, 0.8333, 0.1663], ["Si", 0.0, 0.3333, 0.1663], ["C", 1.0, 0.5, 0.18], ["C", 0.1667, 0.8333, 0.18], ["C", 0.0, 0.0, 0.18], ["C", 0.1667, 0.3333, 0.18], ["C", 0.3333, 0.6667, 0.18], ["C", 0.3333, 0.1667, 0.18], ["C", 0.5, 0.5, 0.18], ["C", 0.6667, 0.8333, 0.18], ["C", 0.5, 1.0, 0.18], ["C", 0.6667, 0.3333, 0.18], ["C", 0.8333, 0.6667, 0.18], ["C", 0.8333, 0.1667, 0.18], ["Si", 1.0, 0.5, 0.2217], ["Si", 0.1667, 0.8333, 0.2217], ["Si", 0.0, 0.0, 0.2217], ["Si", 0.1667, 0.3333, 0.2217], ["Si", 0.3333, 0.6667, 0.2217], ["Si", 0.3333, 0.1667, 0.2217], ["Si", 0.5, 0.5, 0.2217], ["Si", 0.6667, 0.8333, 0.2217], ["Si", 0.5, 1.0, 0.2217], ["Si", 0.6667, 0.3333, 0.2217], ["Si", 0.8333, 0.6667, 0.2217], ["Si", 0.8333, 0.1667, 0.2217], ["C", 0.1667, 0.6667, 0.2356], ["C", 0.3333, 0.0, 0.2356], ["C", 0.1667, 0.1667, 0.2356], ["C", 0.3333, 0.5, 0.2356], ["C", 0.5, 0.8333, 0.2356], ["C", 0.5, 0.3333, 0.2356], ["C", 0.6667, 0.6667, 0.2356], ["C", 0.8333, 0.0, 0.2356], ["C", 0.6667, 0.1667, 0.2356], ["C", 0.8333, 0.5, 0.2356], ["C", 0.0, 0.8333, 0.2356], ["C", 0.0, 0.3333, 0.2356], ["H", 0.1667, 0.6667, 0.2592], ["H", 0.3333, 0.0, 0.2592], ["H", 0.1667, 0.1667, 0.2592], ["H", 0.3333, 0.5, 0.2592], ["H", 0.5, 0.8333, 0.2592], ["H", 0.5, 0.3333, 0.2592], ["H", 0.6667, 0.6667, 0.2592], ["H", 0.8333, 0.0, 0.2592], ["H", 0.6667, 0.1667, 0.2592], ["H", 0.8333, 0.5, 0.2592], ["H", 0.0, 0.8333, 0.2592], ["H", 0.0, 0.3333, 0.2592], ["O", 0.0045, 0.5021, 0.9643], ["Tb", 0.4106, 0.4146, 0.7362], ["O", 0.6783, 0.8705, 0.966], ["O", 0.1349, 0.66, 0.8985], ["O", 0.5949, 0.3074, 0.7361], ["O", 0.3467, 0.0181, 0.8384], ["O", 0.3658, 0.6729, 0.9645], ["Tb", 0.5934, 0.0729, 0.7353], ["B", 0.1072, 0.7731, 0.8993], ["O", 0.6663, 0.3371, 0.64], ["Tb", 0.8179, 0.2551, 0.7968], ["Tb", 0.3267, 0.0917, 0.7972], ["Tb", 0.2475, 0.7027, 0.7429], ["O", 0.0024, 0.007, 0.9642], ["O", 0.6626, 0.0731, 0.6904], ["O", 0.2733, 0.7188, 0.6934], ["O", 0.3655, 0.4377, 0.6907], ["O", 0.1905, 0.9747, 0.6817], ["O", 0.3011, 0.1163, 0.6393], ["O", 0.8455, 0.6795, 0.6417], ["O", 0.025, 0.2572, 0.7879], ["Tb", 0.2125, 0.4899, 0.8005], ["O", 0.9749, 0.968, 0.8554], ["Tb", 0.4817, 0.8492, 0.6692], ["O", 0.3285, 0.1638, 0.963], ["O", 0.2181, 0.9073, 0.8912], ["O", 0.007, 0.5031, 0.6424], ["Tb", 0.8552, 0.5389, 0.938], ["Tb", 0.8599, 0.4795, 0.7372], ["O", 0.0137, 0.4534, 0.7028], ["Tb", 0.8305, 0.008, 0.6699], ["O", 0.1043, 0.9374, 0.7802], ["Tb", 0.6506, 0.5927, 0.6707], ["O", 0.8368, 0.1777, 0.9648], ["O", 0.7946, 0.2799, 0.8447], ["O", 0.7953, 0.4925, 0.7831], ["O", 0.9806, 0.7608, 0.9089], ["Tb", 0.1548, 0.9694, 0.9397], ["Tb", 0.1619, 0.9652, 0.7326], ["Tb", 0.5271, 0.8253, 0.8019], ["Tb", 0.4568, 0.5587, 0.8648], ["O", 0.1744, 0.849, 0.6386], ["O", 0.4862, 0.9953, 0.6382], ["O", 0.2932, 0.7543, 0.797], ["O", 0.6375, 0.5246, 0.8427], ["O", 0.6559, 0.7, 0.8896], ["O", 0.7565, 0.0298, 0.9085], ["O", 0.0434, 0.7235, 0.7277], ["Tb", 0.6449, 0.5696, 0.7968], ["O", 0.4781, 0.3324, 0.7786], ["O", 0.2095, 0.1757, 0.8207], ["Tb", 0.007, 0.6995, 0.7961], ["O", 0.6776, 0.3355, 0.9609], ["O", 0.0123, 0.3548, 0.9077], ["O", 0.2195, 0.1967, 0.7289], ["Tb", 0.644, 0.1254, 0.9369], ["Tb", 0.1883, 0.5412, 0.9349], ["B", 0.5623, 0.2823, 0.7655], ["Tb", 0.584, 0.6996, 0.9364], ["O", 0.4152, 0.3274, 0.8812], ["O", 0.6572, 0.8265, 0.6408], ["O", 0.1716, 0.3314, 0.6395], ["O", 0.4766, 0.9898, 0.9644], ["Tb", 0.9868, 0.4565, 0.8696], ["O", 0.8332, 0.1699, 0.6394], ["O", 0.2681, 0.4955, 0.7489], ["Tb", 0.2082, 0.2071, 0.6754], ["O", 0.6106, 0.6441, 0.7436], ["O", 0.1511, 0.8022, 0.9651], ["O", 0.4969, 0.4895, 0.6383], ["O", 0.3378, 0.6662, 0.6388], ["O", 0.8011, 0.4834, 0.89], ["Tb", 0.2037, 0.5017, 0.6717], ["O", 0.4996, 0.8262, 0.8499], ["O", 0.5777, 0.1778, 0.7811], ["O", 0.8086, 0.6752, 0.9634], ["Tb", 0.0255, 0.6778, 0.677], ["O", 0.2063, 0.5343, 0.8472], ["Tb", 0.2159, 0.1023, 0.8663], ["Tb", 0.6159, 0.3263, 0.8662], ["O", 0.0059, 0.1786, 0.6946], ["O", 0.0545, 0.5328, 0.7704], ["Tb", 0.275, 0.7893, 0.8524], ["O", 0.0027, 0.013, 0.6412], ["Tb", 0.797, 0.3088, 0.6708], ["Tb", 0.3517, 0.335, 0.9302], ["O", 0.3515, 0.9596, 0.7438], ["O", 0.3713, 0.5404, 0.9105], ["Tb", 0.047, 0.2992, 0.7376], ["O", 0.7966, 0.5196, 0.6918], ["O", 0.1569, 0.1434, 0.911], ["O", 0.8192, 0.2463, 0.7456], ["O", 0.7456, 0.0261, 0.81], ["B", 0.2257, 0.9802, 0.6526], ["Tb", 0.9729, 0.022, 0.8097], ["Tb", 0.9658, 0.1499, 0.9307], ["O", 0.4546, 0.5972, 0.8077], ["B", 0.6068, 0.7575, 0.7299], ["O", 0.5528, 0.8373, 0.7447], ["Tb", 0.8417, 0.7223, 0.8643], ["Tb", 0.6872, 0.0405, 0.8656], ["O", 0.577, 0.1318, 0.8902], ["O", 0.1724, 0.3407, 0.9613], ["O", 0.6503, 0.7885, 0.7001], ["O", 0.0269, 0.6756, 0.8424], ["O", 0.5044, 0.4984, 0.963], ["O", 0.8403, 0.7695, 0.8086]]}, "definitions": "The barrier for holes is the channel's valence edge less the insulator's, and that for electrons is the insulator's conduction edge less the channel's. By our own rule, the glass's valence edge passes over one filled level for every 20 anions, which in oxides usually puts it 0.2 to 0.7 eV under the highest, and with nitrogen can put it further. Its conduction edge passes over up to as many empty levels that are spread over fewer than ten atoms.", "run_times": ["r²SCAN and HSE06 on the channel's crystal in our DFT code (8 atoms): 8 s on 16 vCPUs (Intel Xeon).", "melt, quench and vibrations of the glass with PET-MAD, 6 runs (100 atoms): 2,449 to 4,213 s each on 4 vCPUs (AMD EPYC).", "r²SCAN relaxation of the glass in our DFT code, 6 runs (100 atoms): 281 to 670 s each on 16 vCPUs (Intel Xeon).", "levels of the glass in our DFT code, once with HSE06 and twice with dielectric-dependent PBE0, 6 runs (100 atoms): 306 to 444 s each on 16 vCPUs (Intel Xeon).", "melt and quench of the insulator on the channel with PET-MAD, 10 runs (275 atoms): 1,214 to 2,626 s each on 16 vCPUs (AMD EPYC).", "r²SCAN relaxation of the stack in our DFT code, 10 runs (371 atoms): 246 to 550 s each on 16 vCPUs (Intel Xeon)."]}